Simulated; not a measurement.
{"material": "Mg₂Y on 3C-SiC(001)", "family": "contacts to silicon carbide", "design": {"semiconductor": "3C-SiC", "face": "(001)", "contact": "Mg2Y"}, "name": "Mg₂Y on 3C-SiC(001)", "semiconductor": "3C-SiC", "semiconductor_face": "(001)", "contact": "Mg2Y", "contact_structure": "relaxed from COD 1538856", "contact_space_group": "P6_3/mmc", "spin": "none, so any magnetic order is left out", "terminating_element": null, "segregated_element": null, "method": "Periodic cells of alternating semiconductor and contact, each with two interfaces and its own orientation of the contact, which takes the strain. The learned potential PET-MAD chose each cell's endings and arrangement. Our DFT code then relaxed all but the semiconductor's middle in r²SCAN (PAW, 480 eV). A barrier joins r²SCAN's Fermi level to the bulk's HSE06 band edges through the electrostatic potential in that middle, with spin–orbit coupling in the valence edge. It and the interface energy are means of the cell's two interfaces. The interface energy is against the bulk semiconductor and the strained contact, whose strain energy is the learned potential's, at the chemical potentials given, which are in the middle of any range that is left free, and against the pure element for any added atoms. That with no reservoir has each cell at the potentials that favour it least, of those that the two crystals allow. A relaxation has settled once its forces are under 0.12 eV/Å and the next step promises under 0.03 eV, or once they are under 0.35 eV/Å and two steps have gained under 0.03 eV.", "check_against_measurements": {"summary": "This method failed its comparison with measurements on such contacts. Against 8 published barriers of cleanly laid or reacted contacts on bare 6H-SiC, it was 0.39 eV off (root mean square), and 0.18 eV too high on average. Seven more, on oxygen-covered 3C-SiC, were 0.71 eV too low. Over all 15, the difference between two contacts was 0.51 eV off, which is worse than the 0.41 eV of predicting none, and had the right sign in only 12 of 23 pairs that differ by 0.2 eV or more. Most compounds, and interface energies, are unchecked. The calculated gaps are 0.11 to 0.14 eV under the measured ones in Hara's thesis (Kyoto University). So these values are this method's, and aren't known to be a real contact's.", "properties": {}}, "notes": ["with one cell, the barrier is that of the arrangement found, and another search could give a different one", "every interface is clean and at 0 K; the search lets the outer 3 to 4 Å of each crystal mix, which for a reactive metal can take up most or all of the contact, as that may be only 11 Å thick", "the search is short and can miss the lowest arrangement, and the barriers have no image lowering or band bending", "the k-mesh is shifted to leave out the zone's centre, so states at a band's very edge aren't sampled; a negative barrier means that the Fermi level lies in the band, and its size is rough", "VASP supplied the band edges' small steps from the k-mesh to the true extrema, and the spin–orbit shift"], "electron_barrier_eV": 0.18, "hole_barrier_eV": 2.05, "hse06_band_gap_eV": 2.22, "interface_energy_J_per_m2": 1.17, "interface_energy_with_no_reservoir_J_per_m2": 1.58, "values_are": "means over the cells", "cells_without_a_result": 0, "barrier_standard_error_eV": 0.27, "barrier_standard_error_is": "from the 0.27 eV by which such a contact's cells usually scatter", "chemical_potentials_against_the_elements_eV": {"Si": -0.36, "C": -0.36, "Mg": -0.09, "Y": -0.18}, "cells": [{"contact_face": "(10-10)", "contact_strains_percent": [1.7, -6.3], "area_angstrom2": 56.9, "formula": "C54Mg17Si61Y11", "electron_barrier_eV": 0.18, "hole_barrier_eV": 2.05, "interface_energy_J_per_m2": 1.17, "k_mesh": [4, 4, 1], "largest_force_eV_per_angstrom": 0.058, "relaxation_settled": true, "thickest_mixed_layer_angstrom": 0.3, "contact_atoms": 28, "contact_atoms_over_3.6_angstrom_from_the_semiconductors": 16, "structure_from_the_learned_potential": {"lattice_angstrom": [[6.157, 0.0, 0.0], [0.0, 9.236, 0.0], [1.539, 1.508, 34.153]], "species": ["Mg", "Mg", "Y", "Y", "Mg", "Si", "Y", "Y", "Si", "Si", "Si", "Si", "Si", "Si", "C", "C", "C", "C", "C", "C", "Si", "Si", "Si", "Si", "Si", "Si", "C", "C", "C", "C", "C", "C", "Si", "Si", "Si", "Si", "Si", "Si", "C", "C", "C", "C", "C", "C", "Si", "Si", "Si", "Si", "Si", "Si", "C", "C", "C", "C", "C", "C", "Si", "Si", "Si", "Si", "Si", "Si", "C", "C", "C", "C", "C", "C", "Si", "Si", "Si", "Si", "Si", "Si", "C", "C", "C", "C", "C", "C", "Si", "Si", "Si", "Si", "Si", "Si", "C", "C", "C", "C", "C", "C", "Si", "Si", "Si", "Si", "Si", "Si", "C", "C", "C", "C", "C", "C", "Si", "Si", "Si", "Si", "Si", "Si", "C", "C", "C", "C", "C", "C", "Si", "Si", "Si", "Si", "Si", "Si", "Mg", "Y", "Y", "Y", "Mg", "Mg", "Mg", "Mg", "Mg", "Mg", "Mg", "Y", "Y", "Mg", "Mg", "Y", "Y", "Mg", "Mg", "Mg", "Mg"], "cartesian_positions_angstrom": [[4.679, 4.635, -14.464], [1.483, 4.626, -14.465], [0.002, 1.788, -13.117], [6.156, 7.483, -13.109], [3.085, 0.01, -12.513], [6.165, 4.637, -12.222], [3.076, 6.168, -11.773], [3.073, 3.081, -11.767], [1.224, 1.469, -10.374], [1.228, 7.774, -10.37], [4.929, 1.469, -10.373], [4.927, 7.774, -10.369], [1.253, 4.625, -10.206], [4.904, 4.624, -10.211], [1.54, 3.03, -9.276], [4.614, 3.031, -9.277], [1.54, 6.216, -9.273], [4.614, 6.214, -9.275], [1.51, 9.242, -9.238], [4.647, 9.241, -9.237], [3.078, 0.004, -8.204], [3.078, 3.057, -8.189], [3.078, 6.186, -8.188], [6.157, 3.054, -8.155], [-0.001, 6.193, -8.152], [6.157, 0.005, -8.115], [3.078, 4.621, -7.128], [-0.001, 4.622, -7.104], [3.079, 7.706, -7.095], [3.078, 1.537, -7.096], [-0.001, 1.545, -7.054], [6.157, 7.701, -7.053], [4.612, 4.619, -6.001], [1.544, 4.62, -6.001], [1.547, 7.698, -5.981], [4.61, 7.698, -5.98], [4.61, 1.542, -5.981], [1.547, 1.542, -5.982], [1.542, 3.085, -4.907], [1.542, 6.154, -4.907], [1.542, 0.002, -4.901], [4.614, 3.085, -4.907], [4.614, 6.154, -4.907], [4.614, 0.002, -4.901], [3.079, 0.0, -3.81], [3.079, 3.079, -3.81], [3.079, 6.157, -3.81], [6.157, 0.0, -3.81], [6.157, 3.079, -3.81], [6.157, 6.157, -3.81], [3.079, 1.539, -2.721], [3.079, 4.618, -2.721], [3.079, 7.696, -2.721], [6.157, 1.539, -2.721], [6.157, 4.618, -2.721], [6.157, 7.696, -2.721], [4.618, 7.696, -1.633], [4.618, 1.539, -1.633], [4.618, 4.618, -1.633], [1.539, 7.696, -1.633], [1.539, 1.539, -1.633], [1.539, 4.618, -1.633], [4.618, 0.0, -0.544], [4.618, 3.079, -0.544], [4.618, 6.157, -0.544], [1.539, 0.0, -0.544], [1.539, 3.079, -0.544], [1.539, 6.157, -0.544], [0.0, 6.157, 0.544], [0.0, 0.0, 0.544], [0.0, 3.079, 0.544], [3.079, 6.157, 0.544], [3.079, 0.0, 0.544], [3.079, 3.079, 0.544], [0.0, 7.696, 1.633], [0.0, 1.539, 1.633], [0.0, 4.618, 1.633], [3.079, 7.696, 1.633], [3.079, 1.539, 1.633], [3.079, 4.618, 1.633], [1.539, 4.618, 2.721], [1.539, 7.696, 2.721], [1.539, 1.539, 2.721], [4.618, 4.618, 2.721], [4.618, 7.696, 2.721], [4.618, 1.539, 2.721], [1.539, 6.157, 3.81], [1.539, 0.0, 3.81], [1.539, 3.079, 3.81], [4.618, 6.157, 3.81], [4.618, 0.0, 3.81], [4.618, 3.079, 3.81], [3.068, 3.071, 4.902], [3.068, 6.155, 4.884], [3.068, 0.003, 4.902], [6.168, 3.071, 4.901], [6.169, 6.154, 4.884], [6.168, 0.003, 4.901], [0.021, 7.692, 5.974], [0.022, 4.617, 5.974], [3.058, 4.617, 5.975], [3.058, 7.692, 5.976], [0.022, 1.537, 6.028], [3.058, 1.537, 6.03], [4.619, 4.631, 7.002], [4.619, 7.674, 7.004], [4.62, 1.535, 7.077], [1.539, 7.671, 7.092], [1.539, 4.634, 7.091], [1.539, 1.534, 7.164], [4.619, 6.153, 8.085], [4.619, 9.196, 8.097], [4.619, 3.11, 8.096], [1.541, 6.153, 8.211], [1.54, 3.11, 8.278], [1.54, 9.195, 8.281], [6.074, 3.456, 9.249], [6.074, 8.848, 9.25], [3.164, 8.848, 9.25], [3.164, 3.458, 9.249], [6.093, 6.149, 9.267], [3.146, 6.147, 9.268], [4.62, 1.53, 10.485], [1.541, 1.538, 10.634], [4.615, 7.885, 11.701], [4.614, 4.396, 11.708], [1.535, 6.142, 11.692], [5.994, 1.518, 13.269], [3.243, 1.516, 13.27], [1.54, 3.812, 13.656], [1.541, 8.46, 13.66], [6.099, 6.137, 14.474], [3.134, 6.139, 14.476], [4.615, 3.272, 15.674], [4.618, 9.004, 15.677], [1.54, 1.521, 15.695], [4.619, 6.14, 17.143], [1.538, 4.404, 17.205], [1.54, 7.876, 17.206], [3.006, 1.525, 18.334], [0.075, 1.519, 18.335], [4.624, 3.763, 19.151], [4.616, 8.514, 19.154]]}, "structure_relaxed_in_r2scan": {"lattice_angstrom": [[6.157, 0.0, 0.0], [0.0, 9.236, 0.0], [1.539, 1.52, 34.191]], "species": ["Mg", "Mg", "Y", "Y", "Mg", "Si", "Y", "Y", "Si", "Si", "Si", "Si", "Si", "Si", "C", "C", "C", "C", "C", "C", "Si", "Si", "Si", "Si", "Si", "Si", "C", "C", "C", "C", "C", "C", "Si", "Si", "Si", "Si", "Si", "Si", "C", "C", "C", "C", "C", "C", "Si", "Si", "Si", "Si", "Si", "Si", "C", "C", "C", "C", "C", "C", "Si", "Si", "Si", "Si", "Si", "Si", "C", "C", "C", "C", "C", "C", "Si", "Si", "Si", "Si", "Si", "Si", "C", "C", "C", "C", "C", "C", "Si", "Si", "Si", "Si", "Si", "Si", "C", "C", "C", "C", "C", "C", "Si", "Si", "Si", "Si", "Si", "Si", "C", "C", "C", "C", "C", "C", "Si", "Si", "Si", "Si", "Si", "Si", "C", "C", "C", "C", "C", "C", "Si", "Si", "Si", "Si", "Si", "Si", "Mg", "Y", "Y", "Y", "Mg", "Mg", "Mg", "Mg", "Mg", "Mg", "Mg", "Y", "Y", "Mg", "Mg", "Y", "Y", "Mg", "Mg", "Mg", "Mg"], "cartesian_positions_angstrom": [[4.68, 4.622, -14.526], [1.478, 4.622, -14.525], [0.0, 1.777, -13.152], [6.158, 7.464, -13.151], [3.08, 0.002, -12.744], [6.158, 4.62, -12.258], [3.079, 6.149, -11.94], [3.079, 3.088, -11.94], [1.248, 1.489, -10.408], [1.248, 7.747, -10.407], [4.909, 1.489, -10.408], [4.909, 7.747, -10.408], [1.3, 4.618, -10.235], [4.857, 4.618, -10.235], [1.525, 3.036, -9.255], [4.632, 3.036, -9.255], [1.525, 6.2, -9.254], [4.632, 6.2, -9.255], [1.515, 9.236, -9.276], [4.643, 9.236, -9.277], [3.079, 0.0, -8.23], [3.078, 3.059, -8.186], [3.078, 6.178, -8.186], [6.157, 3.051, -8.136], [-0.0, 6.185, -8.136], [6.157, 0.0, -8.149], [3.079, 4.618, -7.108], [-0.0, 4.618, -7.08], [3.079, 7.71, -7.099], [3.079, 1.526, -7.099], [-0.0, 1.529, -7.054], [6.157, 7.707, -7.054], [4.611, 4.618, -5.995], [1.546, 4.618, -5.995], [1.548, 7.702, -5.988], [4.609, 7.702, -5.987], [4.609, 1.534, -5.987], [1.548, 1.534, -5.987], [1.543, 3.078, -4.904], [1.543, 6.157, -4.904], [1.544, 0.0, -4.896], [4.614, 3.078, -4.904], [4.614, 6.157, -4.904], [4.613, 0.0, -4.896], [3.079, 0.0, -3.81], [3.079, 3.079, -3.81], [3.079, 6.157, -3.81], [6.157, 0.0, -3.81], [6.157, 3.079, -3.81], [6.157, 6.157, -3.81], [3.079, 1.539, -2.721], [3.079, 4.618, -2.721], [3.079, 7.696, -2.721], [6.157, 1.539, -2.721], [6.157, 4.618, -2.721], [6.157, 7.696, -2.721], [4.618, 7.696, -1.633], [4.618, 1.539, -1.633], [4.618, 4.618, -1.633], [1.539, 7.696, -1.633], [1.539, 1.539, -1.633], [1.539, 4.618, -1.633], [4.618, 0.0, -0.544], [4.618, 3.079, -0.544], [4.618, 6.157, -0.544], [1.539, 0.0, -0.544], [1.539, 3.079, -0.544], [1.539, 6.157, -0.544], [0.0, 6.157, 0.544], [0.0, 0.0, 0.544], [0.0, 3.079, 0.544], [3.079, 6.157, 0.544], [3.079, 0.0, 0.544], [3.079, 3.079, 0.544], [0.0, 7.696, 1.633], [0.0, 1.539, 1.633], [0.0, 4.618, 1.633], [3.079, 7.696, 1.633], [3.079, 1.539, 1.633], [3.079, 4.618, 1.633], [1.539, 4.618, 2.721], [1.539, 7.696, 2.721], [1.539, 1.539, 2.721], [4.618, 4.618, 2.721], [4.618, 7.696, 2.721], [4.618, 1.539, 2.721], [1.539, 6.157, 3.81], [1.539, 0.0, 3.81], [1.539, 3.079, 3.81], [4.618, 6.157, 3.81], [4.618, 0.0, 3.81], [4.618, 3.079, 3.81], [3.066, 3.075, 4.907], [3.064, 6.157, 4.89], [3.066, 0.003, 4.907], [6.17, 3.075, 4.907], [6.171, 6.157, 4.89], [6.17, 0.003, 4.907], [0.024, 7.691, 5.98], [0.024, 4.623, 5.979], [3.055, 4.624, 5.979], [3.054, 7.69, 5.98], [0.023, 1.538, 6.022], [3.056, 1.538, 6.021], [4.618, 4.635, 7.008], [4.618, 7.678, 7.009], [4.618, 1.539, 7.07], [1.539, 7.673, 7.121], [1.539, 4.639, 7.12], [1.539, 1.539, 7.172], [4.618, 6.156, 8.083], [4.618, 9.203, 8.075], [4.618, 3.11, 8.074], [1.539, 6.156, 8.248], [1.539, 3.118, 8.291], [1.539, 9.196, 8.291], [6.053, 3.444, 9.258], [6.054, 8.868, 9.258], [3.182, 8.868, 9.258], [3.182, 3.444, 9.258], [6.066, 6.157, 9.311], [3.17, 6.156, 9.311], [4.618, 1.536, 10.542], [1.539, 1.54, 10.635], [4.618, 7.859, 11.626], [4.618, 4.445, 11.627], [1.539, 6.144, 11.733], [5.998, 1.526, 13.302], [3.238, 1.526, 13.302], [1.539, 3.815, 13.664], [1.539, 8.474, 13.665], [6.077, 6.144, 14.414], [3.158, 6.144, 14.414], [4.617, 3.275, 15.656], [4.618, 9.014, 15.657], [1.539, 1.526, 15.715], [4.618, 6.143, 17.12], [1.539, 4.421, 17.18], [1.539, 7.865, 17.18], [3.015, 1.524, 18.343], [0.063, 1.524, 18.343], [4.618, 3.814, 19.06], [4.618, 8.47, 19.061]]}}], "notes_on_the_results": {"notes": ["the search could add or remove atoms at the chemical potentials given, as if from a reservoir, and the interface energy includes what that gained; had the two crystals been their only source, with pure elements left over, the same cells would give 1.58 J/m², or less if those elements reacted in turn"]}, "run_times": ["structure search with the learned potential PET-MAD (143 atoms): 548 s on 16 vCPUs (Intel Xeon).", "r²SCAN relaxation in our DFT code (143 atoms): 102 s on 16 vCPUs (AMD EPYC).", "r²SCAN single point in our DFT code (143 atoms): 304 s on 16 vCPUs (AMD EPYC)."]}